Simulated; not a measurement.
{"material": "amorphous SiO₂/largely crystalline HfO₂ with an oxide layer of 75% Y and 25% W", "family": "dipole layers between amorphous silica and largely crystalline hafnia", "design": {"dopant": "Y", "codopant": "W", "share": 25}, "added_cations_1e14_per_cm2": {"W": 1.81, "Y": 5.44}, "method": "Learned potentials made this structure. NEP89 quenched the two films, and PET-MAD relaxed them, and then, with every mass set to 25 u, melted the middle of the stack at 5000 K, held it at 3200 K for 4.5 ps, cooled it to 1400 K in 9 ps and then to 100 K, and relaxed it. r²SCAN at 500 eV (PAW, Γ point, dipole correction) then relaxed it for up to 12 steps, towards 0.12 eV/Å. Atoms tagged 0 stayed where the potentials put them, and those tagged 2 moved as one body. The undoped stacks' and crystalline oxides' values were calculated beforehand in the DFT code, with the same PAW files. A threshold shift is the vacuum step of a blank, which is the same stack with a layer of HfO₂, less this stack's.", "check_against_measurements": "This method missed its check: for six elements, differences between mean shifts were 0.32 V off, where 0.25 was allowed and predicting no change gives 0.44. That supports a large change's direction, and not its size. The other quantities are unchecked. No measured shift was compared for W. Measured with Y alone, in other stacks: −0.14 V for 0.1 nm of its oxide, and −0.22 V for 0.7 nm (Zheng et al., IEEE Transactions on Electron Devices, 2022).", "limits": "There is no silicon channel, gate metal or fixed charge, and the layer was put at the interface by hand. The potentials have no explicit long-range electrostatics. PET-MAD's energies favour large dipoles more than r²SCAN's do, so it probably exaggerates differences between layers. The slab's free faces can set its gap. The melt's height is fixed by an assumed volume for each oxide, which the added thickness mostly repeats.", "note": "This is one small glass. Its step scatters from glass to glass by 0.6 to 1.2 V, depending on the layer, so only the mean of many is a prediction. A state's shares are as the DFT code divides it among the atoms, and another division would give other shares.", "zero_of_the_shifts": "The blank only adds HfO₂ to HfO₂, which should shift nothing, yet its vacuum step lies 0.26 ± 0.05 V from that of the stack with no layer, for an unknown cause. So the zero of these shifts is unsure by about that much, and those from the blank were mostly more negative than the measured ones.", "threshold_shift_of_all_cells_V": {"mean": -0.401, "standard_error": 0.072, "cells": 128, "mean_from_the_stack_with_no_layer": -0.137}, "r2SCAN": {"vacuum_step_hafnia_less_silica_eV": -0.615, "slab_gap_eV": 2.461, "highest_filled_state_shares": {"O": 0.95, "Si": 0.0, "Hf": 0.03, "Y": 0.01, "W": 0.0}, "lowest_empty_state_shares": {"O": 0.38, "Si": 0.01, "Hf": 0.01, "Y": 0.01, "W": 0.58}, "threshold_shift_V": -1.308, "largest_force_left_eV_per_angstrom": 0.102, "dopants": {"W": {"effective_coordination_number": 4.75, "oxygen_bond_angstrom": 1.86, "share_of_its_oxygens_on_Si": 0.22, "share_of_its_oxygens_on_Hf": 0.33}, "Y": {"effective_coordination_number": 5.1, "oxygen_bond_angstrom": 2.242, "share_of_its_oxygens_on_Si": 0.32, "share_of_its_oxygens_on_Hf": 0.68}}, "Si_O_Si_bridges": 42, "oxygens_on_one_Si": 11, "O_O_bonds": 0}, "structure_from_the_learned_potentials": {"cell_angstrom": [10.5, 10.5, 30.0], "elements": "O O O O O Si O Si O O O O Si O Si O Si O Si O O O O Si O Si Si Si O Si O O O Si O Si Si O Si Si O O Si O O Si O Si O O O O O O O Si Si O O O O Si O O O O O O Si O O Si O O O O Hf O Hf Hf Hf Hf O O O O O O O Hf O O O O O O Hf O Hf Hf O O O O O O Hf O O O O Hf O Hf O O O Hf O Hf O O O O Hf O O O O O Hf Hf Hf O O Hf Hf O O Hf O Hf Hf Hf Y Y O O O W O O Y O O Y Y O Y W O O O O O O O", "tags": "11101000101010011001111111101001000111111101001000110011101000000100001011211122222121222121112122121111212211212121222222112212221211111211211211111111111111111111111", "positions_angstrom": [[3.38, 1.968, 10.135], [2.507, 7.67, 10.097], [6.073, 5.686, 11.391], [7.817, 4.798, 8.23], [2.319, 3.035, 12.315], [1.522, 1.25, 6.479], [5.402, 3.393, 7.973], [4.64, 0.647, 6.61], [4.574, 9.806, 12.964], [2.52, 8.545, 5.659], [4.185, 4.528, 10.046], [1.077, 5.396, 6.96], [4.263, 0.684, 9.638], [9.558, 6.74, 8.191], [8.636, 4.002, 7.074], [9.596, 1.068, 9.749], [2.134, 6.702, 11.344], [3.071, 0.876, 6.365], [10.462, 2.067, 8.833], [3.174, 8.793, 14.94], [1.234, 7.336, 12.479], [7.739, 6.945, 9.902], [3.36, 1.064, 14.601], [0.189, 4.399, 11.023], [1.182, 0.805, 11.321], [7.918, 0.928, 13.25], [4.013, 10.094, 14.459], [1.106, 8.886, 6.376], [5.677, 6.966, 14.194], [4.436, 5.568, 5.978], [0.708, 10.421, 5.916], [0.792, 3.0, 10.084], [4.964, 9.688, 5.977], [10.241, 6.297, 6.772], [1.336, 2.779, 5.874], [5.766, 9.789, 11.891], [4.618, 5.034, 11.518], [5.951, 8.305, 11.272], [6.082, 3.331, 13.727], [10.078, 0.444, 11.229], [3.505, 6.082, 12.026], [9.392, 4.88, 10.201], [2.011, 4.146, 6.506], [1.372, 5.422, 10.686], [1.316, 8.785, 8.003], [4.153, 4.334, 8.458], [5.244, 2.836, 14.976], [5.995, 3.208, 6.449], [0.04, 7.7, 5.994], [4.352, 5.691, 7.599], [10.288, 4.035, 12.497], [9.29, 1.251, 12.418], [7.597, 3.036, 6.343], [9.241, 5.176, 6.104], [3.07, 10.116, 9.631], [2.048, 2.144, 11.059], [6.927, 7.034, 11.277], [9.753, 3.099, 7.815], [7.975, 6.983, 12.546], [5.626, 4.54, 5.584], [3.855, 8.33, 7.898], [4.02, 8.399, 6.268], [4.667, 7.1, 5.532], [5.421, 1.825, 5.845], [1.115, 1.322, 8.024], [5.405, 0.335, 10.713], [2.792, 3.655, 7.859], [5.012, 0.698, 8.195], [2.661, 8.774, 8.92], [3.067, 4.83, 5.464], [4.886, 3.915, 12.706], [8.626, 5.834, 9.16], [10.147, 6.154, 17.396], [5.499, 3.228, 19.923], [2.212, 2.077, 24.535], [6.943, 2.207, 12.979], [4.084, 10.034, 20.198], [5.902, 0.553, 20.872], [7.461, 8.475, 24.108], [2.21, 5.888, 23.012], [0.461, 8.476, 24.11], [0.461, 3.224, 24.11], [7.461, 7.002, 22.72], [6.363, 1.609, 17.081], [0.46, 9.726, 22.525], [3.054, 2.933, 16.812], [0.462, 1.753, 22.72], [5.712, 7.33, 24.534], [0.462, 4.476, 22.527], [4.141, 7.159, 15.687], [9.209, 9.769, 24.481], [2.536, 0.417, 17.009], [7.57, 6.106, 16.138], [0.247, 8.348, 15.559], [9.21, 2.077, 24.534], [8.075, 2.873, 19.293], [3.962, 8.474, 24.111], [7.46, 1.752, 22.72], [4.38, 1.381, 16.635], [5.71, 5.888, 23.012], [2.473, 6.953, 16.838], [0.433, 0.418, 18.607], [7.458, 10.346, 18.684], [8.214, 0.643, 14.78], [2.21, 7.328, 24.536], [8.65, 8.305, 17.408], [5.71, 0.639, 23.009], [9.211, 7.328, 24.535], [4.504, 0.794, 18.67], [9.144, 0.423, 20.929], [3.959, 4.474, 22.529], [0.275, 9.887, 20.317], [7.46, 9.725, 22.524], [9.28, 7.029, 19.203], [3.959, 9.724, 22.526], [0.523, 8.228, 19.119], [2.208, 9.77, 24.484], [2.21, 0.639, 23.01], [0.461, 7.003, 22.721], [9.211, 0.64, 23.009], [5.711, 2.079, 24.534], [5.71, 4.52, 24.486], [3.526, 8.509, 19.035], [2.146, 5.628, 20.841], [7.461, 3.224, 24.11], [3.961, 1.752, 22.721], [5.424, 5.762, 20.84], [3.96, 7.001, 22.724], [7.458, 4.475, 22.527], [2.208, 4.519, 24.487], [6.546, 1.685, 19.068], [9.211, 5.889, 23.011], [7.448, 9.563, 20.492], [5.689, 8.554, 20.34], [3.874, 5.366, 18.653], [2.417, 4.948, 17.03], [3.928, 4.294, 20.408], [9.21, 4.518, 24.483], [2.194, 0.042, 20.819], [1.202, 1.898, 17.482], [5.711, 9.77, 24.483], [0.862, 4.253, 20.397], [5.147, 7.059, 19.068], [3.961, 3.224, 24.111], [10.041, 3.799, 14.611], [3.121, 3.344, 14.33], [7.301, 6.526, 19.094], [3.881, 5.209, 15.538], [2.356, 3.02, 20.582], [9.465, 7.266, 16.152], [9.048, 8.376, 20.615], [5.361, 7.567, 17.145], [9.938, 8.13, 13.125], [1.394, 4.485, 15.31], [9.837, 9.398, 11.441], [7.299, 10.118, 16.434], [1.848, 8.942, 17.503], [9.512, 5.471, 20.508], [7.335, 4.579, 20.244], [7.333, 6.391, 14.407], [7.189, 4.543, 13.993], [7.185, 10.148, 12.558], [8.131, 8.176, 14.83], [1.084, 3.906, 18.366], [9.479, 6.101, 14.552], [5.234, 10.193, 15.588], [0.072, 2.168, 15.982]]}, "structure_after_r2SCAN": {"cell_angstrom": [10.5, 10.5, 30.0], "elements": "O O O O O Si O Si O O O O Si O Si O Si O Si O O O O Si O Si Si Si O Si O O O Si O Si Si O Si Si O O Si O O Si O Si O O O O O O O Si Si O O O O Si O O O O O O Si O O Si O O O O Hf O Hf Hf Hf Hf O O O O O O O Hf O O O O O O Hf O Hf Hf O O O O O O Hf O O O O Hf O Hf O O O Hf O Hf O O O O Hf O O O O O Hf Hf Hf O O Hf Hf O O Hf O Hf Hf Hf Y Y O O O W O O Y O O Y Y O Y W O O O O O O O", "tags": "11101000101010011001111111101001000111111101001000110011101000000100001011211122222121222121112122121111212211212121222222112212221211111211211211111111111111111111111", "positions_angstrom": [[3.338, 2.006, 10.048], [2.51, 7.68, 10.089], [6.0, 5.858, 11.31], [7.817, 4.798, 8.23], [2.328, 3.188, 12.189], [1.522, 1.25, 6.479], [5.402, 3.393, 7.973], [4.64, 0.647, 6.61], [4.53, 9.937, 12.871], [2.52, 8.545, 5.659], [4.161, 4.562, 10.031], [1.077, 5.396, 6.96], [4.248, 0.725, 9.622], [9.558, 6.74, 8.191], [8.636, 4.002, 7.074], [9.574, 1.094, 9.732], [2.094, 6.736, 11.332], [3.071, 0.876, 6.365], [10.462, 2.067, 8.833], [3.073, 9.048, 14.827], [1.202, 7.386, 12.459], [7.738, 6.98, 9.848], [3.3, 1.305, 14.424], [0.182, 4.427, 11.011], [1.175, 0.884, 11.31], [7.914, 1.068, 13.239], [3.934, 10.329, 14.334], [1.106, 8.886, 6.376], [5.604, 7.166, 14.092], [4.436, 5.568, 5.978], [0.708, 10.421, 5.916], [0.772, 3.041, 10.046], [4.964, 9.688, 5.977], [10.241, 6.297, 6.772], [1.336, 2.779, 5.874], [5.765, 9.929, 11.85], [4.596, 5.129, 11.475], [5.983, 8.474, 11.174], [6.073, 3.5, 13.694], [10.073, 0.505, 11.212], [3.449, 6.113, 12.026], [9.362, 4.888, 10.216], [2.011, 4.146, 6.506], [1.328, 5.476, 10.646], [1.316, 8.785, 8.003], [4.153, 4.334, 8.458], [5.184, 3.057, 14.927], [5.995, 3.208, 6.449], [0.04, 7.7, 5.994], [4.352, 5.691, 7.599], [10.288, 4.068, 12.484], [9.277, 1.318, 12.375], [7.597, 3.036, 6.343], [9.241, 5.176, 6.104], [3.091, 10.113, 9.636], [2.041, 2.216, 11.007], [6.911, 7.165, 11.204], [9.753, 3.099, 7.815], [7.94, 7.117, 12.477], [5.626, 4.54, 5.584], [3.855, 8.33, 7.898], [4.02, 8.399, 6.268], [4.667, 7.1, 5.532], [5.421, 1.825, 5.845], [1.115, 1.322, 8.024], [5.419, 0.497, 10.69], [2.792, 3.655, 7.859], [5.012, 0.698, 8.195], [2.661, 8.774, 8.92], [3.067, 4.83, 5.464], [4.9, 4.014, 12.631], [8.626, 5.834, 9.16], [10.083, 6.364, 17.336], [5.418, 3.508, 19.776], [2.115, 2.397, 24.369], [6.971, 2.372, 12.99], [3.993, 10.333, 20.047], [5.825, 0.844, 20.712], [7.365, 8.794, 23.942], [2.113, 6.208, 22.847], [0.364, 8.795, 23.945], [0.365, 3.544, 23.944], [7.365, 7.321, 22.554], [6.313, 1.836, 16.954], [0.364, 10.046, 22.36], [2.998, 3.192, 16.674], [0.365, 2.073, 22.555], [5.615, 7.649, 24.368], [0.365, 4.796, 22.362], [4.038, 7.403, 15.553], [9.112, 10.088, 24.316], [2.483, 0.672, 16.852], [7.488, 6.309, 16.082], [0.192, 8.526, 15.46], [9.113, 2.397, 24.368], [7.996, 3.183, 19.122], [3.865, 8.794, 23.946], [7.363, 2.072, 22.554], [4.333, 1.641, 16.495], [5.614, 6.208, 22.846], [2.392, 7.201, 16.714], [0.368, 0.695, 18.465], [7.387, 10.598, 18.557], [8.228, 0.808, 14.765], [2.114, 7.648, 24.371], [8.583, 8.532, 17.275], [5.613, 0.959, 22.844], [9.114, 7.647, 24.37], [4.424, 1.094, 18.53], [9.039, 0.714, 20.76], [3.862, 4.794, 22.363], [0.175, 10.174, 20.171], [7.364, 10.045, 22.359], [9.201, 7.32, 19.106], [3.862, 10.044, 22.361], [0.43, 8.518, 18.97], [2.112, 10.089, 24.319], [2.113, 0.959, 22.845], [0.364, 7.322, 22.556], [9.114, 0.959, 22.843], [5.614, 2.398, 24.369], [5.613, 4.84, 24.321], [3.444, 8.807, 18.872], [2.048, 5.916, 20.657], [7.364, 3.544, 23.945], [3.864, 2.072, 22.556], [5.32, 6.062, 20.672], [3.864, 7.32, 22.558], [7.362, 4.795, 22.362], [2.111, 4.839, 24.322], [6.492, 1.963, 18.932], [9.114, 6.208, 22.846], [7.343, 9.812, 20.358], [5.575, 8.846, 20.196], [3.798, 5.642, 18.5], [2.338, 5.197, 16.908], [3.844, 4.578, 20.258], [9.114, 4.837, 24.318], [2.101, 0.332, 20.648], [1.166, 2.147, 17.352], [5.615, 10.09, 24.318], [0.769, 4.534, 20.258], [5.045, 7.354, 18.922], [3.864, 3.543, 23.946], [9.94, 3.986, 14.587], [3.052, 3.596, 14.225], [7.215, 6.872, 18.982], [3.802, 5.454, 15.409], [2.271, 3.312, 20.444], [9.412, 7.448, 16.072], [8.971, 8.664, 20.504], [5.279, 7.842, 16.985], [9.926, 8.235, 13.085], [1.311, 4.715, 15.192], [9.845, 9.458, 11.38], [7.199, 10.306, 16.359], [1.775, 9.208, 17.364], [9.414, 5.755, 20.376], [7.236, 4.877, 20.085], [7.256, 6.603, 14.35], [7.146, 4.736, 13.943], [7.153, 10.297, 12.565], [8.071, 8.352, 14.727], [1.01, 4.153, 18.221], [9.418, 6.283, 14.498], [5.154, 10.438, 15.454], [0.031, 2.366, 15.857]]}, "run_times": ["melt and quench of 2 cells with the learned potential PET-MAD, 64 runs (167 atoms): 2,083 to 6,681 s each on 4 vCPUs (AMD EPYC, Intel Xeon).", "r²SCAN relaxation, 128 runs (167 atoms): 107 to 625 s each on 16 vCPUs (AMD EPYC, Intel Xeon).", "HSE06 single point, 4 runs (167 atoms): 434 to 575 s each on 16 vCPUs (AMD EPYC)."]}